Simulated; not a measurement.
{"formula": "Na4TlY3O8", "space_group": "R-3m", "property": "relaxed structure and formation energy", "method": {"name": "r²SCAN", "program": "dft", "known_error": "On oxides and halides in our tests, it missed measured formation enthalpies by 0.07 eV per atom and volumes by 1% on average. Its competing phases and elements may have used any of our builds. Put on one zero, their energies agreed within 0.13 meV per atom in nine of ten, but about one magnetic run in fifty ended in another state."}, "notes": ["A learned potential took the relaxation's first steps, and DFT finished it. No distortion of lower symmetry was looked for, except any that an order of spins or orbitals brings, so the crystal may be unstable against one.", "The values with spin–orbit coupling rest on a further run, with no atom moved. All the others leave it out.", "The hull is built from a list of measured and predicted phases of these elements, in the same method. Most of those were relaxed by a learned potential and then loosely by DFT, which in a few left the potential's cell as it was.", "In our tests the cohesive energies of 22 transition metals missed by 0.4 eV per atom on average, and a compound carries its elements' errors in proportion.", "Without spin–orbit coupling, which lowers free atoms of Tl, Pb, Bi and Po, the cohesive energy is too high.", "A label such as Na1 counts that element's sites, in the structure's order.", "The formation energy is relative to bcc Na, hcp Tl, hcp Y (ferromagnetic in r²SCAN, unlike the real metal; the moments lower that metal by about 40 meV per Y atom) and O₂ molecules.", "Our list of phases has no other structure of this formula, so none was compared.", "The gap in r²SCAN is typically 20 to 30% too narrow, by our tests."], "caution": "Some of these results are doubtful; see the notes after them.", "values": {"formation_energy_eV_per_atom": -2.569, "energy_above_hull_meV_per_atom": 23, "cohesive_energy_eV_per_atom": 5.16, "band_gap_eV": 2.14, "density_g_per_cm3": 5.23, "volume_Å3_per_atom": 13.71, "magnetic_order": "none", "formation_energy_with_spin_orbit_eV_per_atom": -2.564, "band_gap_with_spin_orbit_eV": 2.13, "dimensions_of_bonding": 3, "is_polar": false, "nearest_neighbours_Å": {"Y–O": 2.27, "Tl–O": 2.33, "Na–O": 2.46}, "neighbours": {"Na1": "6 O at 2.46 Å [NaO₆ octahedron, angles 85 to 95°]", "Na2": "6 O (4 at 2.50 and 2 at 2.53 Å) [NaO₆ octahedron, angles 85 to 95°]", "Tl": "6 O at 2.33 Å [TlO₆ octahedron, angles 85 to 95°]", "Y": "6 O (2 at 2.27 and 4 at 2.29 Å) [YO₆ octahedron, angles 84 to 96°]", "O1": "3 Y at 2.27 Å and 3 Na at 2.53 Å", "O2": "2 Y at 2.29 Å, 1 Tl at 2.33 Å and 3 Na (1 at 2.46 and 2 at 2.50 Å)"}, "shortest_distances_of_other_pairs_Å": {"Na–Tl": 3.38, "Na–Y": 3.38, "Na–Na": 3.38, "Tl–Y": 3.38, "Y–Y": 3.38}, "lowest_mixture_of_other_formulas": [{"formula": "NaYO2", "space_group": "C2/c", "share_of_atoms": 0.75, "formation_energy_eV_per_atom": -3.053, "structure_is_from": "the Materials Project"}, {"formula": "NaTlO2", "space_group": "R-3m", "share_of_atoms": 0.25, "formation_energy_eV_per_atom": -1.212, "structure_is_from": "the Materials Project"}], "energy_above_that_mixture_meV_per_atom": 23}, "structure": {"cell": {"a": 6.77, "c": 16.578}, "sites": [["Na", "3a", 0, 0, 0], ["Na", "9e", 0.5, 0, 0], ["Tl", "3b", 0, 0, 0.5], ["Y", "9d", 0.5, 0, 0.5], ["O", "6c", 0, 0, 0.2367], ["O", "18h", 0.164, 0.836, 0.093]], "relaxed_in": "r²SCAN", "before_relaxation": {"source": "a calculated one from the Alexandria database", "space_group": "R-3m", "cell": {"a": 6.839, "c": 16.872}, "sites": [["Na", "3a", 0, 0, 0], ["Na", "9e", 0.5, 0, 0], ["Tl", "3b", 0, 0, 0.5], ["Y", "9d", 0.5, 0, 0.5], ["O", "6c", 0, 0, 0.236], ["O", "18h", 0.1636, 0.8364, 0.0933]]}}, "notes_on_the_results": {"notes": ["Through its 6 O, Na1 shares edges with 6 Na and 6 Y, and corners with 6 Tl. Through its 6 O, Na2 shares edges with 6 Na, 2 Tl and 4 Y, and corners with 6 Y. Through its 6 O, Tl shares edges with 6 Na and 6 Y, and corners with 6 Na. Through its 6 O, Y shares edges with 6 Na, 2 Tl and 4 Y, and corners with 6 Na.", "No moments survive from a start with parallel spins.", "Whether the band gap is direct is left open, since the calculated cell is nearly 4 copies of a smaller one, whose bands it folds together."]}, "run_times": {"relaxation_and_ground_state": ["The learned potential PET-MAD, first guess at the structure, which DFT may not use (16 atoms): 14 s on 4 vCPUs (AMD EPYC).", "r²SCAN single point, 3 runs (16 atoms): from 4 s (3×3×3 k-mesh) to 19 s (6×6×6 k-mesh) on 4 vCPUs (Intel Xeon), summing to 32 s.", "r²SCAN relaxation (16 atoms, 50 k-points, 5 steps): 10 s on 4 vCPUs (Intel Xeon).", "r²SCAN single point with band energies, 2 runs (16 atoms, 50 k-points): 11 s (bands at 8 k-points) and 14 s (bands at 32 k-points) on 4 vCPUs (Intel Xeon).", "r²SCAN+SOC single point with band energies (16 atoms, 3×3×3 k-mesh, bands at 10 k-points): 5 s on 16 vCPUs (AMD EPYC).", "Together these used 6.7 vCPU-minutes."]}}